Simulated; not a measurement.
{"formula": "LaCoAsO6", "space_group": "C2", "property": "band gap", "method": {"name": "HSE06, without phonons or spin–orbit coupling", "program": "dft", "known_error": "In our tests on 44 magnetic insulators of 3d metals, HSE06 missed the measured gap, mostly an edge of absorption, by 0.7 eV on average, and was usually too wide."}, "notes": ["Excitations within a partly filled d shell can absorb light far below this gap.", "Coordinates of k are in the reciprocal axes of the conventional cell.", "The remaining notes are on the crystal's structure and ground state.", "The crystal's structure is within 0.1 Å of space group P312.", "r²SCAN+U can choose the wrong magnetic order, or give one to a crystal that really has none.", "With a U, an order of the d orbitals can distort a crystal far more than it really does."], "caution": "The crystal's structure or ground state is in some doubt; see the notes after the results.", "values": {"band_gap_eV": 2.87, "gap_type": "direct", "valence_top_at": "zone-boundary point k = (0, 1, 0)", "conduction_bottom_at": "zone-boundary point k = (0, 1, 0)", "least_direct_gap_eV": 2.87, "sizes_of_the_largest_moments_within_atomic_spheres_μB": {"Co": 0.92}}, "structure": {"cell": {"a": 4.915, "b": 8.434, "c": 5.231, "beta": 90.72}, "sites": [["La", "2a", 0, 0, 0], ["Co", "2b", 0, 0.6678, 0.5], ["As", "2b", 0, 0.33, 0.5], ["O", "4c", 0.1194, 0.4938, 0.6985], ["O", "4c", 0.1853, 0.1887, 0.7001], ["O", "4c", 0.195, 0.8063, 0.6995]], "relaxed_in": "r²SCAN+U (U = 2.3 eV on Co)", "starting_structure": "a calculated one from the Alexandria database"}, "ground_state": {"method": "r²SCAN+U", "program": "dft", "energy_above_hull_meV_per_atom": 93, "band_gap_eV": 1.68, "magnetic_order": "ferromagnetic", "kind_of_order_is_decided_in_this_method": false}, "notes_on_the_results": {"notes": ["Both edges belong to the minority spin.", "The remaining notes are on the crystal's structure and ground state.", "The crystal's relaxation began in space group P312 with 9 atoms in the primitive cell, and didn't keep that symmetry.", "The magnetic order is undecided, since the lowest states are too close to rank with confidence.", "The gap depends on the order: in r²SCAN+U and on the same k-points, another state, with opposed spins and no net moment, has a gap that is 0.12 eV wider."]}, "run_times": {"this_property": ["HSE06 single point with band energies (9 atoms, 63 k-points, bands at 7 k-points, spin-polarised): 49 s on 16 vCPUs (AMD EPYC)."]}}